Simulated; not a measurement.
{"formula": "K3AgHg2F9", "space_group": "P-3m1", "property": "relaxed structure and formation energy", "method": {"name": "r²SCAN", "program": "dft", "known_error": "On oxides and halides in our tests, it missed measured formation enthalpies by 0.07 eV per atom and volumes by 1% on average. Its competing phases and elements may have used any of our builds. Put on one zero, their energies agreed within 0.13 meV per atom in nine of ten, but about one magnetic run in fifty ended in another state."}, "notes": ["A learned potential took the relaxation's first steps, and DFT finished it. No distortion of lower symmetry was looked for, except any that an order of spins or orbitals brings, so the crystal may be unstable against one.", "The values with spin–orbit coupling rest on a further run, with no atom moved and the spins started along c. All the others leave it out.", "The hull is built from a list of measured and predicted phases of these elements, in the same method. Most of those were relaxed by a learned potential and then loosely by DFT, which in a few left the potential's cell as it was.", "In our tests the cohesive energies of 22 transition metals missed by 0.4 eV per atom on average, and a compound carries its elements' errors in proportion.", "The states at the Fermi level are averaged over about 0.1 eV.", "A label such as K1 counts that element's sites, in the structure's order.", "The formation energy is relative to bcc K, fcc Ag, solid Hg and F₂ molecules.", "Our list of phases has no other structure of this formula, so none was compared.", "Without a U, r²SCAN can turn an insulating oxide or halide with moments into a metal.", "r²SCAN can give a metal moments that are too large, or that the real one lacks, and can choose the wrong order."], "caution": "Some of these results are doubtful; see the notes after them.", "structure": {"cell": {"a": 6.268, "c": 7.799}, "sites": [["K", "1a", 0, 0, 0], ["K", "2d", "1/3", "2/3", 0.3536], ["Ag", "1b", 0, 0, 0.5], ["Hg", "2d", "1/3", "2/3", 0.8291], ["F", "3e", 0.5, 0, 0], ["F", "6i", 0.1669, 0.8331, 0.658]], "relaxed_in": "r²SCAN", "before_relaxation": {"source": "a calculated one from the Alexandria database", "space_group": "P-3m1", "cell": {"a": 6.39, "c": 7.91}, "sites": [["K", "1a", 0, 0, 0], ["K", "2d", "1/3", "2/3", 0.3534], ["Ag", "1b", 0, 0, 0.5], ["Hg", "2d", "1/3", "2/3", 0.8296], ["F", "3e", 0.5, 0, 0], ["F", "6i", 0.1669, 0.8331, 0.6594]]}}, "values": {"formation_energy_eV_per_atom": -2.079, "energy_above_hull_meV_per_atom": 54, "cohesive_energy_eV_per_atom": 3.03, "band_gap_eV": 0.0, "states_at_fermi_level_per_eV_per_atom": 0.13, "unenhanced_sommerfeld_coefficient_mJ_per_K2_per_mol_of_atoms": 0.3, "density_g_per_cm3": 4.99, "volume_Å3_per_atom": 17.69, "magnetic_order": "antiferromagnetic", "kind_of_order_is_decided_in_this_method": false, "net_moment_μB_per_formula_unit": 0.0, "formation_energy_with_spin_orbit_eV_per_atom": -2.074, "band_gap_with_spin_orbit_eV": 0.0, "states_at_fermi_level_with_spin_orbit_per_eV_per_atom": 0.13, "dimensions_of_bonding": 3, "is_polar": false, "nearest_neighbours_Å": {"Ag–F": 2.19, "Hg–F": 2.25, "K–F": 2.98}, "neighbours": {"K1": "12 F (6 at 3.13 and 6 at 3.22 Å) [KF₁₂ cuboctahedron]", "K2": "12 F (3 at 2.98, 6 at 3.14 and 3 at 3.30 Å) [KF₁₂ cuboctahedron]", "Ag": "6 F at 2.19 Å [AgF₆ octahedron]", "Hg": "6 F at 2.25 Å [HgF₆ octahedron]", "F1": "2 Hg at 2.25 Å (180° apart) and 4 K (2 at 3.13 and 2 at 3.30 Å)", "F2": "1 Ag at 2.19 Å, 1 Hg at 2.25 Å (Ag–F–Hg 178°) and 4 K (1 at 2.98, 2 at 3.14 and 1 at 3.22 Å)"}, "shortest_distances_of_other_pairs_Å": {"K–Hg": 3.71, "K–Ag": 3.79}, "lowest_mixture_of_other_formulas": [{"formula": "KHgF3", "space_group": "Pmma", "share_of_atoms": 0.667, "formation_energy_eV_per_atom": -2.177, "structure_is_from": "Alexandria"}, {"formula": "KAgF3", "space_group": "Pnma", "share_of_atoms": 0.333, "formation_energy_eV_per_atom": -2.045, "structure_is_from": "the Materials Project"}], "energy_above_that_mixture_meV_per_atom": 54}, "notes_on_the_results": {"notes": ["Through its 6 F, Ag shares corners with 6 Hg. Through its 6 F, Hg shares corners with 3 Ag and 3 Hg (Hg–F–Hg 180°). That count leaves out K.", "The magnetic order is undecided, since the lowest states are too close to rank with confidence.", "The Ag ions lie on a symmetry axis and, by a rough count from the net moment, may have their d level partly filled, and no run started from a Jahn–Teller distortion that alternates from ion to ion. So r²SCAN could have missed a gap that needs such a distortion, or an order of the orbitals or charges.", "Its Fermi level lies about 0.2 eV below a gap of about 1.0 eV, with 2 holes between them for every 30 atoms."]}, "run_times": {"relaxation_and_ground_state": ["The learned potential PET-MAD, first guess at the structure, which DFT may not use (15 atoms): 9 s on 4 vCPUs (AMD EPYC).", "r²SCAN single point, 4 runs (15 atoms): from 13 s (135 k-points, light settings) to 31 s (144 k-points, spin-polarised, light settings) on 4 vCPUs (Intel Xeon), summing to 86 s.", "r²SCAN single point, 8 runs (spin-polarised): from 16 s (15 atoms, 240 k-points, light settings) to 67 s (60 atoms, 60 k-points, light settings) on 16 vCPUs (Intel Xeon), summing to 4.0 min.", "r²SCAN relaxation (15 atoms, 144 k-points, spin-polarised, 5 steps): 21 s on 16 vCPUs (Intel Xeon).", "r²SCAN single point with band energies (30 atoms, 243 k-points, bands at 77 k-points, spin-polarised): 35 s on 16 vCPUs (AMD EPYC).", "r²SCAN single point with density of states (30 atoms, 50 k-points, 400-point k-mesh for the density of states, spin-polarised): 46 s on 16 vCPUs (Intel Xeon).", "r²SCAN+SOC single point with density of states (30 atoms, 50 k-points, 400-point k-mesh for the density of states): 3.4 min on 16 vCPUs (Intel Xeon).", "Together these used 2.5 vCPU-hours."]}}